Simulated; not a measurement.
{"formula": "TmAu3", "space_group": "Pmmn", "property": "relaxed structure and ground state", "method": {"name": "LDA", "program": "our DFT code", "in_general": "The crystal is relaxed with density functional theory in our DFT code, a plane-wave PAW code, using LDA, the local density approximation, with spin. DFT starts from a learned potential's guess (PET-MAD or PET-OMat) where that lies near the starting structure, and from the starting structure too where the guess goes far. A few collinear magnetic orders are tried wherever a moment survives, and the relaxation keeps the starting symmetry unless such an order lowers it. All this is at 0 K, for perfectly ordered crystals, without zero-point energy, spin–orbit coupling, a Hubbard U or long-range dispersion forces.", "caveats": ["Holding 4f in the core can leave false steps in formation energy against La and Lu, which keep it in the valence. We haven't measured them in LDA. A frozen 4f shell overstates the lanthanides' contraction. In our r²SCAN tests against measured cells, insulators' volumes were typically 2% too large with Pr or Nd and 1 to 2% too small with Dy to Tm, against 0.5% too large with Y, La or Lu.", "Its PAW files were made for PBE, and in tests two programs' LDA formation energies typically differed by 0.01 eV per atom, and by 0.02 in oxides.", "Our PAW files hold the 4f electrons of Tm in the core, as those of a trivalent ion, so its 4f moments and levels are left out unless a method treats that shell by name."]}, "notes": ["Tm is calculated as trivalent, with its 4f electrons held in the core, so their moment and levels are left out. Its PAW file is pslibrary's, regenerated by Quantum ESPRESSO 7.5's atomic code with an added f projector that was set by agreement with VASP.", "Holding 4f in the core can leave false steps in formation energy against La and Lu, which keep it in the valence. We haven't measured them in LDA. A frozen 4f shell overstates the lanthanides' contraction. In our r²SCAN tests against measured cells, insulators' volumes were typically 2% too large with Pr or Nd and 1 to 2% too small with Dy to Tm, against 0.5% too large with Y, La or Lu."], "values": {"volume_Å3_per_atom": 18.02, "density_g_per_cm3": 17.51, "formation_energy_eV_per_atom": -0.783, "band_gap_eV": 0.0, "magnetic_order_without_4f_moments": "none"}, "structure": {"origin_choice": 2, "cell": {"a": 4.886, "b": 5.869, "c": 5.027}, "sites": [["Tm", "2a", 0.25, 0.25, 0.1554], ["Au", "2b", 0.25, 0.75, 0.1636], ["Au", "4e", 0.25, 0.5041, 0.6611]], "relaxed_in": "LDA", "starting_structure": "a calculated one from the Materials Project", "before_relaxation": {"space_group": "Pmmn", "origin_choice": 2, "cell": {"a": 4.958, "b": 6.078, "c": 5.097}, "sites": [["Tm", "2a", 0.25, 0.25, 0.1543], ["Au", "2b", 0.25, 0.75, 0.1644], ["Au", "4e", 0.25, 0.5051, 0.6612]]}}, "notes_on_the_results": {"notes": ["Relaxed TmAu₃: space group Pmmn, 8 atoms in the primitive cell, 18.02 Å³ per atom, 17.51 g/cm³", "Neighbours: Tm has 12 Au at 2.90 to 2.98 Å [anticuboctahedron]. Au1 has 8 Au (2 at 2.89, 2 at 2.91 and 4 at 2.99 Å) and 4 Tm (2 at 2.92 and 2 at 2.93 Å) [anticuboctahedron]. Au2 has 8 Au at 2.89 to 2.99 Å and 4 Tm (1 at 2.90, 1 at 2.95 and 2 at 2.98 Å) [anticuboctahedron].", "Formation energy: −0.783 eV per atom, from hcp Tm (space group P6_3/mmc) and fcc Au (space group Fm-3m).", "Magnetism: no moments. No lower state came from starting with parallel or opposed spins. Tm's 4f moment is left out, since its 4f electrons are held in the core.", "Band gap (LDA): none, so it is a metal. The density of states at the Fermi level, averaged over about 0.1 eV, is 0.33 per eV per atom."]}, "run_times": {"this_calculation": ["The learned potential PET-OMat, first guess at the structure, which DFT may not use (8 atoms): 9 s on 4 vCPUs (AMD EPYC).", "Our DFT code, LDA single point, 11 runs: from 4 s (8 atoms, 216 k-points, light settings) to 24 s (8 atoms, 216 k-points, spin-polarised, light settings) on 4 vCPUs (AMD EPYC), summing to 2.1 min.", "Our DFT code, LDA single point, 2 runs (16 atoms, spin-polarised, light settings): 8 s (120 k-points) and 12 s (5×5×5 k-mesh) on 16 vCPUs (AMD EPYC).", "Our DFT code, LDA relaxation (8 atoms, 280 k-points, 8 steps): 47 s on 4 vCPUs (AMD EPYC).", "Our DFT code, LDA single point with band energies (8 atoms, 300 k-points, bands at 270 k-points): 21 s on 4 vCPUs (AMD EPYC).", "Together these used 19 vCPU-minutes."]}}